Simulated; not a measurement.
{"formula": "Sr2HfSnO6", "space_group": "P2_1/c", "property": "phonon spectrum", "method": {"name": "harmonic phonons by finite displacements in r²SCAN", "program": "The DFT code for the forces and phonopy 4.13 for the interpolation, with our own scripts for the force constants and sums", "known_error": "In our tests of r²SCAN on insulators without moments, the highest optical frequency at Γ, without any longitudinal shift, was typically 1.3% from the measured one (91 crystals) and the entropy at 298 K 1.2% (62), with nine in ten within about 6 and 4%, but one soft polar mode was 30% too low."}, "notes": ["The force constants are from frozen waves at 8 distinct wavevectors, on a superlattice that is at least 11 Å across.", "The LO–TO splitting is from Born charges and ε∞ found by perturbation theory with r²SCAN.", "The sums over the modes are given whether or not the crystal survives to each temperature, and leave out anharmonicity and thermal expansion.", "An instability between the calculated wavevectors could be missed, as could a weak one to a uniform strain.", "The Debye temperature is that of a Debye spectrum with the same mean frequency, and can lie far from the usual one, which rests on the sound waves.", "The dispersion's lines are in the reciprocal axes of the conventional cell, and run from Γ up to the wave that doubles the primitive cell. A point with * is interpolated, which is least sure for the lowest branches, and can make a real mode imaginary. At ζ = 0 the longitudinal modes have their shift for that direction.", "Wavevectors q are in the reciprocal axes of the conventional cell.", "The values leave out spin–orbit coupling.", "The remaining notes are on the crystal's structure and ground state.", "The gap in r²SCAN is typically 20 to 30% too narrow, by our tests."], "caution": "The crystal's structure or ground state is in some doubt; see the notes after the results.", "structure": {"cell": {"a": 5.745, "b": 5.762, "c": 9.949, "beta": 125.24}, "sites": [["Sr", "4e", 0.2556, 0.0246, 0.7504], ["Hf", "2a", 0, 0, 0], ["Sn", "2d", 0.5, 0, 0.5], ["O", "4e", 0.1854, 0.0128, 0.2508], ["O", "4e", 0.2549, 0.7189, 0.0346], ["O", "4e", 0.3156, 0.2202, 0.0341]], "relaxed_in": "r²SCAN", "starting_structure": "a calculated one from the Alexandria database"}, "values": {"has_imaginary_modes": false, "highest_frequency_cm-1": 790, "optical_frequencies_at_gamma_cm-1": [90, 92, 94, 105, 111, 114, 116, 119, 123, 128, 133, 134, 135, 137, 144, 149, 165, 167, 196, 204, 220, 222, 223, 228, 234, 242, 246, 253, 260, 274, 274, 294, 303, 306, 310, 311, 321, 324, 350, 372, 390, 403, 411, 438, 446, 566, 566, 569, 583, 585, 592, 597, 598, 606, 727, 769, 790], "frequencies_at_zone_boundary_cm-1": {"q = (0, 0, 1/2)": [65, 65, 66, 66, 107, 107, 109, 109, 114, 114, 120, 120, 123, 123, 144, 144, 160, 160, 163, 163, 170, 170, 200, 200, 232, 232, 240, 240, 250, 250, 257, 257, 274, 274, 284, 284, 311, 311, 316, 316, 375, 375, 396, 396, 422, 422, 435, 435, 567, 567, 570, 570, 589, 589, 602, 602, 727, 727, 783, 783], "q = (1/2, 0, 0)": [74, 84, 85, 86, 97, 97, 97, 104, 109, 109, 115, 124, 137, 148, 153, 166, 168, 171, 180, 182, 184, 190, 194, 199, 200, 214, 216, 222, 227, 241, 264, 268, 272, 272, 298, 306, 329, 330, 338, 339, 355, 362, 364, 369, 435, 437, 451, 453, 517, 521, 524, 526, 619, 622, 623, 628, 741, 743, 781, 782], "q = (1/2, 1/2, 1/2)": [75, 75, 91, 91, 95, 95, 109, 109, 112, 112, 119, 119, 127, 127, 133, 133, 137, 137, 186, 186, 195, 195, 208, 208, 221, 221, 258, 258, 266, 266, 278, 278, 284, 284, 313, 313, 322, 322, 325, 325, 353, 353, 359, 359, 439, 439, 448, 448, 569, 569, 582, 582, 592, 592, 593, 593, 728, 728, 769, 769], "q = (1/2, 0, 1/2)": [78, 78, 86, 86, 98, 98, 104, 104, 111, 111, 126, 126, 133, 133, 152, 152, 161, 161, 174, 174, 183, 183, 194, 194, 212, 212, 229, 229, 247, 247, 268, 268, 288, 288, 300, 300, 308, 308, 337, 337, 362, 362, 367, 367, 438, 438, 451, 451, 519, 519, 571, 571, 592, 592, 622, 622, 739, 739, 779, 779], "q = (0, 1/2, 1/2)": [80, 80, 90, 90, 92, 92, 103, 103, 107, 107, 124, 124, 151, 151, 166, 166, 172, 172, 183, 183, 188, 188, 208, 208, 214, 214, 225, 225, 241, 241, 264, 264, 264, 264, 295, 295, 339, 339, 350, 350, 360, 360, 371, 371, 420, 420, 435, 435, 521, 521, 528, 528, 623, 623, 628, 628, 741, 741, 780, 780], "q = (0, 1/2, 0)": [86, 86, 88, 88, 99, 99, 101, 101, 111, 111, 128, 128, 133, 133, 160, 160, 163, 163, 176, 176, 185, 185, 211, 211, 220, 220, 236, 236, 252, 252, 269, 269, 285, 285, 298, 298, 303, 303, 337, 337, 366, 366, 384, 384, 414, 414, 439, 439, 528, 528, 571, 571, 591, 591, 627, 627, 738, 738, 777, 777], "q = (1/2, 1/2, 0)": [89, 89, 94, 94, 98, 98, 101, 101, 108, 108, 117, 117, 132, 132, 133, 133, 181, 181, 184, 184, 189, 189, 197, 197, 225, 225, 232, 232, 278, 278, 279, 279, 298, 298, 307, 307, 320, 320, 329, 329, 350, 350, 355, 355, 442, 442, 443, 443, 538, 538, 587, 587, 588, 588, 608, 608, 740, 740, 767, 767]}, "dispersion_cm-1": {"(ζ, 0, 0)": {"ζ = 0": [0, 0, 0, 90, 92, 95, 105, 111, 114, 116, 119, 123, 128, 133, 134, 137, 139, 144, 157, 165, 167, 196, 205, 222, 223, 228, 234, 242, 245, 246, 254, 272, 274, 274, 294, 303, 307, 311, 318, 324, 350, 372, 390, 403, 411, 438, 442, 446, 566, 566, 569, 583, 585, 592, 597, 601, 726, 727, 769, 790], "ζ = 1/4*": [58, 58, 86, 86, 99, 103, 105, 106, 118, 119, 122, 126, 129, 133, 138, 143, 150, 151, 162, 165, 170, 192, 194, 215, 225, 225, 234, 238, 239, 244, 260, 262, 281, 282, 296, 303, 306, 310, 326, 332, 351, 367, 379, 394, 422, 440, 446, 449, 536, 538, 548, 554, 608, 608, 610, 614, 732, 740, 771, 788], "ζ = 1/2": [74, 84, 85, 86, 97, 97, 97, 104, 109, 109, 115, 124, 137, 148, 153, 166, 168, 171, 180, 182, 184, 190, 194, 199, 200, 214, 216, 222, 227, 241, 264, 268, 272, 272, 298, 306, 329, 330, 338, 339, 355, 362, 364, 369, 435, 437, 451, 453, 517, 521, 524, 526, 619, 622, 623, 628, 741, 743, 781, 782]}, "(0, ζ, 0)": {"ζ = 0": [0, 0, 0, 90, 92, 94, 108, 111, 114, 116, 119, 125, 128, 133, 134, 135, 144, 149, 152, 165, 167, 198, 204, 220, 223, 228, 234, 241, 242, 249, 253, 260, 274, 294, 301, 306, 310, 311, 321, 324, 350, 371, 390, 403, 410, 411, 438, 451, 566, 566, 569, 583, 585, 597, 598, 606, 722, 727, 769, 790], "ζ = 1/4*": [50, 51, 80, 90, 96, 100, 106, 107, 113, 119, 123, 127, 129, 133, 139, 144, 151, 158, 166, 172, 173, 194, 199, 220, 223, 232, 236, 239, 247, 250, 262, 271, 272, 291, 294, 299, 306, 313, 324, 337, 356, 361, 395, 400, 403, 415, 439, 446, 544, 544, 567, 579, 586, 596, 616, 620, 727, 737, 767, 788], "ζ = 1/2": [86, 86, 88, 88, 99, 99, 101, 101, 111, 111, 128, 128, 133, 133, 160, 160, 163, 163, 176, 176, 185, 185, 211, 211, 220, 220, 236, 236, 252, 252, 269, 269, 285, 285, 298, 298, 303, 303, 337, 337, 366, 366, 384, 384, 414, 414, 439, 439, 528, 528, 571, 571, 591, 591, 627, 627, 738, 738, 777, 777]}, "(0, 0, ζ)": {"ζ = 0": [0, 0, 0, 90, 92, 94, 105, 111, 116, 116, 119, 123, 128, 133, 134, 137, 144, 149, 151, 165, 167, 196, 205, 221, 222, 228, 234, 242, 246, 248, 256, 272, 274, 274, 294, 303, 310, 311, 321, 324, 350, 372, 390, 403, 411, 429, 438, 446, 566, 566, 569, 583, 585, 592, 597, 606, 725, 727, 769, 790], "ζ = 1/4*": [36, 37, 65, 83, 86, 100, 106, 107, 112, 117, 121, 122, 130, 135, 140, 145, 148, 150, 156, 162, 165, 191, 195, 218, 228, 231, 238, 242, 245, 249, 252, 268, 272, 273, 286, 299, 307, 311, 318, 321, 359, 381, 386, 407, 409, 430, 434, 443, 566, 566, 569, 578, 586, 591, 598, 605, 725, 727, 774, 789], "ζ = 1/2": [65, 65, 66, 66, 107, 107, 109, 109, 114, 114, 120, 120, 123, 123, 144, 144, 160, 160, 163, 163, 170, 170, 200, 200, 232, 232, 240, 240, 250, 250, 257, 257, 274, 274, 284, 284, 311, 311, 316, 316, 375, 375, 396, 396, 422, 422, 435, 435, 567, 567, 570, 570, 589, 589, 602, 602, 727, 727, 783, 783]}}, "density_of_states": {"bin_width_cm-1": 40, "percent_of_modes": [0, 3, 15, 11, 10, 8, 8, 9, 6, 4, 4, 3, 0, 4, 4, 5, 0, 0, 3, 3]}, "mean_frequency_cm-1": 308, "mean_frequency_by_element_cm-1": {"Sr": 131, "Hf": 170, "Sn": 226, "O": 404}, "debye_temperature_of_the_mean_frequency_K": 591, "widest_gap_cm-1": 94, "branch_groups": [{"branches": 48, "range_cm-1": [0, 453], "kinetic_energy_percent": {"O": 51, "Sr": 25, "Hf": 12, "Sn": 12}}, {"branches": 8, "range_cm-1": [517, 628], "kinetic_energy_percent": {"O": 98}}, {"branches": 2, "range_cm-1": [722, 743], "kinetic_energy_percent": {"O": 97}}, {"branches": 2, "range_cm-1": [765, 790], "kinetic_energy_percent": {"O": 98}}], "zero_point_energy_meV_per_atom": 57.3, "vibrational_free_energy_meV_per_atom": {"50 K": 57, "100 K": 55, "200 K": 44, "298 K": 24, "600 K": -74, "1000 K": -261}, "vibrational_entropy_J_per_K_mol_atoms": {"50 K": 1.6, "100 K": 6.2, "200 K": 15.6, "298 K": 23.0, "600 K": 38.5, "1000 K": 50.7}, "isochoric_heat_capacity_J_per_K_mol_atoms": {"50 K": 3.9, "100 K": 9.9, "200 K": 16.9, "298 K": 20.2, "600 K": 23.5, "1000 K": 24.4}, "isochoric_specific_heat_at_298_K_J_per_g_K": 0.356, "mean_on_site_force_constant_N_per_m": {"Sr": 107, "Hf": 393, "Sn": 441, "O": 187}, "rms_displacement_along_one_axis_at_298_K_Å": {"Sr": 0.084, "Hf": 0.054, "Sn": 0.052, "O": 0.086}, "rms_displacement_along_one_axis_at_0_K_Å": {"Sr": 0.041, "Hf": 0.027, "Sn": 0.028, "O": 0.058}, "rms_displacement_by_axis_at_298_K_Å": {"Sr": {"a": 0.081, "b": 0.087, "c": 0.082}, "Hf": {"a": 0.054, "b": 0.054, "c": 0.054}, "Sn": {"a": 0.052, "b": 0.051, "c": 0.051}, "O": {"a": 0.084, "b": 0.089, "c": 0.085}}}, "ground_state": {"method": "r²SCAN", "program": "dft", "energy_above_hull_meV_per_atom": 0, "magnetic_order": "none"}, "notes_on_the_results": {"notes": ["The optical frequencies at Γ are without the shift of the longitudinal modes, which takes none above the highest.", "The zone's boundary is listed only where a wave doubles the cell. The softest mode there has 43% of its kinetic energy on Sr, 30% on Hf, 15% on Sn and 12% on O, and moves the atoms mostly along b. Sr moves furthest.", "The remaining notes are on the crystal's structure and ground state.", "Learned potentials relaxed some other structures of this formula and put them higher, and DFT didn't calculate them, so one may still be lower."]}, "run_times": {"this_property": ["r²SCAN single point, 37 runs (20 atoms, 32 k-points): 16 to 22 s each on 4 vCPUs (AMD EPYC), summing to 12 min.", "r²SCAN single point, 108 runs (40 atoms, 16 k-points): 8 to 28 s each on 16 vCPUs, summing to 29 min.", "r²SCAN DFPT permittivity and Born charges with their ground state (20 atoms, 36 k-points, further k-points of its own for the field's response): 19 s on 16 vCPUs (AMD EPYC).", "phonopy, phonon spectrum and thermal properties from given force constants (20 atoms): 5 s on 4 vCPUs (AMD EPYC).", "phonopy, phonon density of states from given force constants (20 atoms): 3 s on 4 vCPUs (AMD EPYC).", "phonopy, phonon dispersion from given force constants (20 atoms): 2 s on 4 vCPUs (AMD EPYC).", "Together these used 8.6 vCPU-hours."]}}